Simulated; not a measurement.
{"formula": "C12H9BrClN3O4", "space_group": "P-1", "property": "band gap", "method": {"name": "HSE06, without phonons or spin–orbit coupling, but for the values that name the coupling", "program": "dft", "known_error": ""}, "notes": ["HSE06's band edges were sought on its k-mesh, at points where the ground state's bands lie at or near their edges, and where its own levels pointed to a narrower gap. So a place that symmetry doesn't fix is usually taken from those bands, and is only rough.", "Coordinates of k are in the reciprocal axes of the conventional cell."], "structure": {"cell": {"a": 6.141, "b": 10.003, "c": 11.375, "alpha": 98.09, "beta": 105, "gamma": 94.47}, "sites": [["C", "2i", 0.037, 0.3686, 0.3419], ["C", "2i", 0.0588, 0.1012, 0.8411], ["C", "2i", 0.1061, 0.23, 0.9118], ["C", "2i", 0.1406, 0.7022, 0.6245], ["C", "2i", 0.1739, 0.0601, 0.7549], ["C", "2i", 0.213, 0.6505, 0.8605], ["C", "2i", 0.2724, 0.3204, 0.8937], ["C", "2i", 0.3376, 0.1528, 0.738], ["C", "2i", 0.3464, 0.7462, 0.7084], ["C", "2i", 0.3828, 0.7226, 0.8302], ["C", "2i", 0.387, 0.2851, 0.8048], ["C", "2i", 0.4559, 0.6071, 0.2232], ["H", "2i", 0.0156, 0.2575, 0.9796], ["H", "2i", 0.1112, 0.4523, 0.197], ["H", "2i", 0.1335, 0.9589, 0.7015], ["H", "2i", 0.2273, 0.6258, 0.9519], ["H", "2i", 0.2837, 0.3928, 0.5052], ["H", "2i", 0.3139, 0.4203, 0.9503], ["H", "2i", 0.3556, 0.4675, 0.3854], ["H", "2i", 0.4798, 0.8011, 0.6816], ["H", "2i", 0.4586, 0.2386, 0.102], ["O", "2i", 0.1387, 0.1131, 0.1973], ["O", "2i", 0.2306, 0.956, 0.0736], ["O", "2i", 0.2828, 0.5529, 0.1387], ["O", "2i", 0.4819, 0.4221, 0.6706], ["N", "2i", 0.0127, 0.6045, 0.7754], ["N", "2i", 0.1157, 0.9958, 0.1421], ["N", "2i", 0.2437, 0.4079, 0.4158], ["Br", "2i", 0.0805, 0.7415, 0.4633], ["Cl", "2i", 0.4814, 0.1007, 0.6308]], "relaxed_in": "r²SCAN+rVV10", "starting_structure": "a measured one from the Crystallography Open Database"}, "values": {"band_gap_eV": 2.91, "gap_type": "direct", "valence_top_at": "near k = (0.43, 0.26, −0.56)", "conduction_bottom_at": "near k = (0.43, 0.26, −0.56)", "least_direct_gap_eV": 2.91, "band_gap_with_spin_orbit_eV": 2.91}, "ground_state": {"method": "r²SCAN+rVV10", "program": "dft", "energy_above_hull_meV_per_atom": 363, "band_gap_eV": 2.12, "magnetic_order": "none"}, "notes_on_the_results": {"notes": ["The conduction bands are as low at the zone-boundary point k = (0.5, 0, −0.5), to within 0.01 eV.", "Spin–orbit coupling doesn't change the gap in r²SCAN on this structure, and so is taken not to change HSE06's.", "The remaining notes are on the crystal's structure and ground state.", "Its volume ends 6% smaller than in the measured structure from which it began. The calculation leaves out thermal and zero-point expansion."]}, "run_times": {"this_property": ["HSE06 single point with band energies (60 atoms, 16 k-points, bands at 6 k-points): 46 s on 32 vCPUs (Intel Xeon).", "r²SCAN single point, 2 runs (60 atoms): 12 s (16 k-points) and 24 s (72 k-points) on 16 vCPUs.", "r²SCAN single point with band energies, 2 runs (60 atoms, 16 k-points): 19 s (bands at 39 k-points) and 90 s (bands at 87 k-points) on 16 vCPUs (Intel Xeon).", "r²SCAN+SOC single point with band energies (60 atoms, 16 k-points, with a search for the band edges over many further k-points): 62 s on 16 vCPUs (Intel Xeon).", "Together these used 80 vCPU-minutes.", "Of these, the runs added for a study of the band edges with spin–orbit coupling (methods run: r²SCAN, r²SCAN+SOC) used 55 vCPU-minutes.", "A calculation may also rest on runs that weren't added for it."]}}